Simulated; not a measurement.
{"formula": "Tl2OsI2Br4", "space_group": "C2/m", "property": "relaxed structure and formation energy", "method": {"name": "r²SCAN+rVV10", "program": "our DFT code"}, "notes": ["A learned potential took the relaxation's first steps, and DFT finished it. No distortion of lower symmetry was looked for, except any that an order of spins or orbitals brings, so the crystal may be unstable against one.", "The values with spin–orbit coupling rest on a further run, with no atom moved and the spins started along c. All the others leave it out. In our tests on six compounds, our DFT code and VASP differed by 0.01 eV per atom on average in the coupling's effect on the formation energy.", "The hull is built from a list of measured and predicted phases of these elements, in the same method. Most of those were relaxed by a learned potential and then loosely by DFT, which in a few left the potential's cell as it was.", "In our tests the cohesive energies of 22 transition metals missed by 0.4 eV per atom on average, and a compound carries its elements' errors in proportion.", "Without spin–orbit coupling, which lowers free atoms of Tl, Pb, Bi and Po, the cohesive energy is too high.", "A label such as Br1 counts that element's sites, in the structure's order.", "The crystal's structure is within 0.1 Å of space group I4/m.", "Our list of phases has no other structure of this formula, so none was compared.", "Its gap is called direct or indirect in the zone of the magnetic cell, which is twice as large as the crystal's primitive cell and folds its bands.", "Without a U, the gap in r²SCAN+rVV10 of a compound with moments on an open d shell can be several times too narrow.", "The magnetic orders were compared without spin–orbit coupling, which is strong on Os, and can change which is lowest.", "r²SCAN+rVV10 can choose the wrong magnetic order, or give one to a crystal that really has none."], "structure": {"cell": {"a": 10.094, "b": 11.21, "c": 7.109, "beta": 135.09}, "sites": [["Tl", "4h", 0, 0.2469, 0.5], ["Os", "2a", 0, 0, 0], ["I", "4g", 0, 0.2402, 0], ["Br", "4i", 0.189, 0, 0.8954], ["Br", "4i", 0.2932, 0, 0.4831]], "relaxed_in": "r²SCAN+rVV10", "before_relaxation": {"source": "a calculated one from the Alexandria database", "space_group": "C2/m", "cell": {"a": 13.307, "b": 7.455, "c": 7.539, "beta": 123.21}, "sites": [["Tl", "4i", 0.2531, 0, 0.7967], ["Os", "2a", 0, 0, 0], ["I", "4i", 0.2376, 0, 0.3006], ["Br", "8j", 0.0322, 0.2367, 0.7999]]}}, "values": {"formation_energy_eV_per_atom": -0.495, "energy_above_hull_meV_per_atom": 18, "cohesive_energy_eV_per_atom": 2.95, "band_gap_eV": 0.1, "gap_is_direct": false, "least_direct_gap_eV": 0.41, "density_g_per_cm3": 6.86, "volume_Å3_per_atom": 31.56, "magnetic_order": "antiferromagnetic", "kind_of_order_is_decided_in_this_method": true, "net_moment_μB_per_formula_unit": 0.0, "formation_energy_with_spin_orbit_eV_per_atom": -0.462, "band_gap_with_spin_orbit_eV": 0.11, "dimensions_of_bonding": 3, "is_polar": false, "nearest_neighbours_Å": {"Os–Br": 2.48, "Os–I": 2.69, "Tl–Br": 3.41}, "neighbours": {"Tl": "4 Br (2 at 3.41 and 2 at 3.47 Å) and 4 I (2 at 3.56 and 2 at 3.57 Å) [4 more Br at 4.12 to 4.16 Å]", "Os": "4 Br (2 at 2.48 and 2 at 2.49 Å) and 2 I at 2.69 Å [OsBr₄I₂ octahedron]", "I": "1 Os at 2.69 Å and 4 Tl (2 at 3.56 and 2 at 3.57 Å)", "Br1": "1 Os at 2.49 Å and 2 Tl at 3.41 Å", "Br2": "1 Os at 2.48 Å and 2 Tl at 3.47 Å"}, "lowest_mixture_of_other_formulas": [{"formula": "Tl2OsBr6", "space_group": "P4/mnc", "share_of_atoms": 0.667, "formation_energy_eV_per_atom": -0.6, "structure_is_from": "OQMD"}, {"formula": "TlI3", "space_group": "Pnma", "share_of_atoms": 0.296, "formation_energy_eV_per_atom": -0.383, "structure_is_from": "the Materials Project"}, {"formula": "Os", "share_of_atoms": 0.037}], "energy_above_that_mixture_meV_per_atom": 18}, "notes_on_the_results": {"notes": ["Through its 4 I and 4 Br, Tl shares edges with 6 Tl and 4 Os, and corners with 4 Tl. Through its 2 I and 4 Br, Os shares edges with 8 Tl.", "The formation energy is relative to hcp Tl, hcp Os, solid I₂ and solid Br₂.", "Spin–orbit coupling changes the gap by at most a third, and on average narrows the direct gaps by under a third of the least one, so the bands are taken not to be inverted by it."], "on_the_method": {"known_error": "On compounds with a large volume per atom in our tests, it missed measured formation enthalpies by 0.06 eV per atom and volumes by 1.7% on average. Its competing phases and elements may have used any of our builds. Put on one zero, their energies agreed within 0.13 meV per atom in nine of ten, but about one magnetic run in fifty ended in another state."}}, "run_times": {"relaxation_and_ground_state": ["The learned potential PET-MAD, first guess at the structure, which DFT may not use (9 atoms): 15 s on 4 vCPUs (AMD EPYC).", "Our DFT code, r²SCAN+rVV10 single point, 4 runs (9 atoms): from 11 s (72 k-points, light settings) to 25 s (4×4×4 k-mesh, spin-polarised, light settings) on 4 vCPUs (Intel Xeon), summing to 81 s.", "Our DFT code, r²SCAN+rVV10 single point, 13 runs (spin-polarised, light settings): from 10 s (18 atoms, 32 k-points) to 54 s (36 atoms, 16 k-points) on 16 vCPUs (Intel Xeon), summing to 4.4 min.", "Our DFT code, r²SCAN+rVV10 relaxation, 8 runs (spin-polarised): from 35 s (9 atoms, 5×5×5 k-mesh, 7 steps) to 2.9 min (18 atoms, 150 k-points, 4 steps) on 16 vCPUs (Intel Xeon), summing to 13 min.", "Our DFT code, r²SCAN+rVV10 single point with band energies, 4 runs (18 atoms, spin-polarised): from 39 s (24 k-points, bands at 15 k-points) to 2.2 min (192 k-points, bands at 112 k-points) on 16 vCPUs (Intel Xeon), summing to 6.7 min.", "Our DFT code, r²SCAN+rVV10+SOC single point with band energies, 2 runs (18 atoms, 24 k-points): 63 s (with a search for the band edges over many further k-points) and 85 s (bands at 15 k-points) on 16 vCPUs (Intel Xeon).", "Together these used 7.2 vCPU-hours."]}}